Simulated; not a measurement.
{"formula": "Bi4Se5S", "space_group": "C2/m", "property": "band gap", "method": {"name": "HSE06, without phonons or spin–orbit coupling, but for the values that name the coupling", "program": "dft", "known_error": "In our tests on 56 compounds of Tl, Pb or Bi, HSE06 without spin–orbit coupling missed the measured gap by 0.5 eV on average, and was usually too wide."}, "notes": ["HSE06's band edges were sought on its k-mesh, at points where the ground state's bands lie at or near their edges, and where its own levels pointed to a narrower gap. So a place that symmetry doesn't fix is usually taken from those bands, and is only rough.", "The change that spin–orbit coupling makes to the gap is from HSE06 made self-consistent with it.", "The gap with the coupling is the one to compare with measurement.", "In our tests on 16 gaps under 4 eV, HSE06 with the coupling was 0.2 eV narrower than measured on average, and it can be 1 eV narrower in an ionic crystal.", "Coordinates of k are in the reciprocal axes of the conventional cell."], "caution": "Some of these results are doubtful; see the notes after them.", "values": {"band_gap_eV": 0.51, "gap_type": "indirect", "valence_top_at": "near k = (0.3, 0.18, 0.44)", "conduction_bottom_at": "zone-boundary point k = (1, 0, 0)", "least_direct_gap_eV": 0.75, "least_direct_gap_at": "zone-boundary point k = (1, 0, 0)", "band_gap_with_spin_orbit_eV": 0.08, "least_direct_gap_with_spin_orbit_eV": 0.29}, "structure": {"cell": {"a": 18.18, "b": 4.14, "c": 8.152, "beta": 104.35}, "sites": [["Bi", "4i", 0.1759, 0, 0.591], ["Bi", "4i", 0.485, 0, 0.2377], ["Se", "2a", 0, 0, 0], ["Se", "4i", 0.3333, 0, 0.6702], ["Se", "4i", 0.3331, 0, 0.156], ["S", "2c", 0, 0, 0.5]], "relaxed_in": "r²SCAN+rVV10", "starting_structure": "a calculated one from the Alexandria database"}, "ground_state": {"method": "r²SCAN+rVV10", "program": "dft", "energy_above_hull_meV_per_atom": 87, "band_gap_eV": 0.3, "band_gap_with_spin_orbit_eV": 0.0, "magnetic_order": "none"}, "notes_on_the_results": {"notes": ["In so narrow a gap the coupling may have inverted the bands, which this calculation doesn't check."]}, "run_times": {"this_property": ["HSE06 single point with band energies, 6 runs (10 atoms): from 19 s (15 k-points, bands at 5 k-points) to 58 s (80 k-points, bands at 7 k-points) on 16 vCPUs (AMD EPYC), summing to 3.6 min.", "HSE06+SOC single point with band energies, 3 runs (10 atoms, 36 k-points): from 2.3 min (bands at 1 k-point) to 2.6 min (bands at 5 k-points) on 32 vCPUs (AMD EPYC), summing to 7.5 min.", "Together these used 5.0 vCPU-hours."]}}